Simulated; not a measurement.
{"formula": "LaVN3", "space_group": "P1", "property": "electric field gradients and quadrupole couplings", "method": {"name": "r²SCAN", "program": "dft", "known_error": "In our tests on 74 crystals, 83 quadrupole couplings of various elements lay typically 10% from the measured ones, and within 25% four times in five, though small ones can be far off."}, "notes": ["The gradients are for atoms at rest. Vzz is the tensor's principal value of largest size. A coupling is the size of eQVzz/h, for the isotope's tabulated quadrupole moment Q (Stone, IAEA, INDC(NDS)-0833, 2021). A site's number counts its element's sites in the structure's order."], "caution": "Some of these results are doubtful; see the notes after them.", "structure": {"cell": {"a": 3.616, "b": 5.977, "c": 6.25, "alpha": 106.29, "beta": 96, "gamma": 91}, "sites": [["La", "1a", 0, 0, 0], ["La", "1a", 0.0647, 0.5448, 0.4575], ["V", "1a", 0.5254, 0.5002, 0.9764], ["V", "1a", 0.5897, 0.0312, 0.479], ["N", "1a", -0.0029, 0.4365, 0.036], ["N", "1a", 0.1209, 0.048, 0.6126], ["N", "1a", 0.4158, 0.1611, 0.7761], ["N", "1a", 0.5198, 0.6774, 0.8028], ["N", "1a", 0.5505, 0.7415, 0.2881], ["N", "1a", 0.5533, 0.2165, 0.3125]], "relaxed_in": "r²SCAN", "starting_structure": "a calculated one from the Materials Project"}, "values": {"sites": {"La1": {"Vzz_1e21_V_per_m2": -13.0, "asymmetry": 0.45, "isotope": "139La", "quadrupole_coupling_size_MHz": 65.0, "highest_NQR_line_MHz": 13.6}, "La2": {"Vzz_1e21_V_per_m2": -17.4, "asymmetry": 0.15, "isotope": "139La", "quadrupole_coupling_size_MHz": 86.5, "highest_NQR_line_MHz": 18.5}, "V1": {"Vzz_1e21_V_per_m2": -6.14, "asymmetry": 0.42, "Vzz_axis": "towards a neighbouring N", "isotope": "51V", "quadrupole_coupling_size_MHz": 7.72, "highest_NQR_line_MHz": 1.63}, "V2": {"Vzz_1e21_V_per_m2": -5.5, "asymmetry": 0.43, "Vzz_axis": "at 74° to its shortest bond (to N)", "isotope": "51V", "quadrupole_coupling_size_MHz": 6.92, "highest_NQR_line_MHz": 1.45}, "N1": {"Vzz_1e21_V_per_m2": 2.51, "asymmetry": 0.29, "isotope": "14N", "quadrupole_coupling_size_MHz": 1.24, "highest_NQR_line_MHz": 1.02}, "N2": {"Vzz_1e21_V_per_m2": 6.45, "asymmetry": 0.29, "isotope": "14N", "quadrupole_coupling_size_MHz": 3.19, "highest_NQR_line_MHz": 2.62}, "N3": {"Vzz_1e21_V_per_m2": 7.83, "asymmetry": 0.26, "isotope": "14N", "quadrupole_coupling_size_MHz": 3.87, "highest_NQR_line_MHz": 3.16}, "N4": {"Vzz_1e21_V_per_m2": 2.19, "asymmetry": 0.78, "isotope": "14N", "quadrupole_coupling_size_MHz": 1.08, "highest_NQR_line_MHz": 1.02}, "N5": {"Vzz_1e21_V_per_m2": 1.66, "asymmetry": 0.72, "isotope": "14N", "quadrupole_coupling_size_MHz": 0.822, "highest_NQR_line_MHz": 0.765}, "N6": {"Vzz_1e21_V_per_m2": 1.73, "asymmetry": 0.99, "isotope": "14N", "quadrupole_coupling_size_MHz": 0.855, "highest_NQR_line_MHz": 0.853}}}, "ground_state": {"method": "r²SCAN", "program": "dft", "energy_above_hull_meV_per_atom": 52, "magnetic_order": "none"}, "notes_on_the_results": {"notes": ["By Löwdin's projections, V1's d orbitals hold 3.46 electrons, and dxy + dx²−y² − (dxz + dyz)/2 − dz² is −0.05, with z along the axis of Vzz; V2's d orbitals hold 3.54 electrons, and dxy + dx²−y² − (dxz + dyz)/2 − dz² is −0.07, with z along the axis of Vzz. These counts move charge from anions to cations, so they compare only between sites with like neighbours, and to about 0.03 electron. A positive imbalance makes Vzz more positive, but uneven p orbitals, which aren't counted, often outweigh it.", "Where the asymmetry is near 1, Vzz's sign and axis say little.", "The remaining notes are on the crystal's structure and ground state.", "At its size, the gap in r²SCAN is typically 20 to 40% too narrow, by our tests, and can be under half the real one."]}, "run_times": {"this_property": ["r²SCAN single point with electric field gradients (10 atoms, 300 k-points): 13 s on 16 vCPUs (AMD EPYC).", "r²SCAN single point (10 atoms, 300 k-points): 16 s on 16 vCPUs (AMD EPYC).", "Together these used 7.7 vCPU-minutes."]}}